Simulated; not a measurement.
{"formula": "Al2HfO5", "space_group": "Cmcm", "property": "refractive index and optical absorption", "method": {"name": "r²SCAN by independent particles, moved to HSE06's gap, without excitons, local fields, phonons or spin–orbit coupling", "program": "dft", "known_error": "In our tests on 54 crystals with direct gaps over 1.2 eV, it missed the refractive index measured below the gap by 3% on average, while Abbe numbers were about a quarter too high, and absorption near the edge was often only half the measured."}, "notes": ["The onsets share the error of HSE06's gap. In our tests on 19 crystals other than halides to which it gave over 6 eV, HSE06 missed the measured gap, mostly an edge of absorption, by 0.65 eV on average, and was usually too narrow.", "The remaining notes are on the crystal's structure and ground state.", "The gap in r²SCAN is typically 20 to 30% too narrow, by our tests."], "values": {"refractive_index_at_long_wavelengths": 1.8, "electronic_permittivity": 3.25, "refractive_index_at_589_nm": 1.82, "refractive_index_at_589_nm_by_polarisation": {"along a": 1.81, "along b": 1.81, "along c": 1.84}, "birefringence_at_long_wavelengths": 0.033, "birefringence_at_589_nm": 0.035, "abbe_number": 60, "onset_of_direct_absorption_at_1_per_μm_eV": 7.04, "onset_above_band_gap_eV": 0.22, "onset_of_direct_absorption_at_10_per_μm_eV": 7.43, "direct_absorption_at_589_nm_per_μm": 0, "efficiency_of_an_ideal_solar_cell_0.5_μm_thick_by_direct_absorption_percent": 0.0}, "structure": {"cell": {"a": 3.634, "b": 9.515, "c": 10.216}, "sites": [["Al", "8f", 0, 0.1368, 0.0474], ["Hf", "4c", 0, 0.8119, 0.25], ["O", "4c", 0, 0.2224, 0.25], ["O", "8f", 0, 0.0403, 0.6127], ["O", "8f", 0, 0.3102, 0.5618]], "relaxed_in": "r²SCAN", "starting_structure": "a calculated one from the Materials Project"}, "ground_state": {"method": "r²SCAN", "program": "dft", "energy_above_hull_meV_per_atom": 96, "magnetic_order": "none"}, "notes_on_the_results": {"notes": ["Every transition is moved up by 1.00 eV, which makes the least direct gap 6.82 eV, as in HSE06. That is also its band gap.", "The transition across r²SCAN's least direct gap, at Γ, is allowed: its Kane energy 2|p|²/m is 1.97 eV, as a mean over polarisations (0.00 along a, 0.00 along b and 5.9 along c).", "Some polarisation reaches 1 per μm at 6.85 eV, and at 7.33 eV all of them do, a spread of 0.48 eV. By axis, it is first reached at 7.33 eV along a, 7.20 eV along b and 6.85 eV along c.", "Up to 14 eV, the mean ε₂, smoothed, has peaks of 3.9 at 8.2 eV and 5.1 at 11.6 eV."]}, "run_times": {"this_property": ["HSE06 single point with band energies (16 atoms, 30 k-points, bands at 5 k-points): 11 s on 16 vCPUs (AMD EPYC).", "r²SCAN single point with independent-particle optics, 2 runs (16 atoms, 96 k-points): 16 s (1 k-point for the optics, 40 empty bands) and 3.0 min (55 empty bands) on 4 vCPUs (AMD EPYC).", "Together these used 16 vCPU-minutes."]}}